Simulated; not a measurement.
{"material": "amorphous SiO₂/largely crystalline HfO₂ with an oxide layer of 75% B and 25% Lu", "family": "dipole layers between amorphous silica and largely crystalline hafnia", "design": {"dopant": "Lu", "codopant": "B", "share": 75}, "added_cations_1e14_per_cm2": {"B": 5.44, "Lu": 1.81}, "method": "Learned potentials made this structure. NEP89 quenched the two films, and PET-MAD relaxed them, and then, with every mass set to 25 u, melted the middle of the stack at 5000 K, held it at 3200 K for 4.5 ps, cooled it to 1400 K in 9 ps and then to 100 K, and relaxed it. r²SCAN at 500 eV (PAW, Γ point, dipole correction) then relaxed it for up to 12 steps, towards 0.12 eV/Å. Atoms tagged 0 stayed where the potentials put them, and those tagged 2 moved as one body. The undoped stacks' and crystalline oxides' values were calculated beforehand in the DFT code, with the same PAW files. A threshold shift is the vacuum step of a blank, which is the same stack with a layer of HfO₂, less this stack's.", "check_against_measurements": "This method missed its check: for six elements, differences between mean shifts were 0.32 V off, where 0.25 was allowed and predicting no change gives 0.44. That supports a large change's direction, and not its size. The other quantities are unchecked. No measured shift was compared for B. No measured shift was compared for Lu.", "limits": "There is no silicon channel, gate metal or fixed charge, and the layer was put at the interface by hand. The potentials have no explicit long-range electrostatics. PET-MAD's energies favour large dipoles more than r²SCAN's do, so it probably exaggerates differences between layers. The slab's free faces can set its gap. The melt's height is fixed by an assumed volume for each oxide, which the added thickness mostly repeats.", "note": "This is one small glass. Its step scatters from glass to glass by 0.6 to 1.2 V, depending on the layer, so only the mean of many is a prediction. A state's shares are as the DFT code divides it among the atoms, and another division would give other shares.", "zero_of_the_shifts": "The blank only adds HfO₂ to HfO₂, which should shift nothing, yet its vacuum step lies 0.26 ± 0.05 V from that of the stack with no layer, for an unknown cause. So the zero of these shifts is unsure by about that much, and those from the blank were mostly more negative than the measured ones. This layer's mean shift is negative from the blank and positive from the stack with no layer, so the calculation doesn't show which way it moves a threshold.", "threshold_shift_of_all_cells_V": {"mean": -0.133, "standard_error": 0.079, "cells": 128, "mean_from_the_stack_with_no_layer": 0.132}, "r2SCAN": {"vacuum_step_hafnia_less_silica_eV": -1.169, "slab_gap_eV": 3.775, "highest_filled_state_shares": {"Si": 0.0, "O": 0.94, "Hf": 0.06, "B": 0.0, "Lu": 0.0}, "lowest_empty_state_shares": {"Si": 0.0, "O": 0.44, "Hf": 0.55, "B": 0.0, "Lu": 0.0}, "threshold_shift_V": 0.008, "largest_force_left_eV_per_angstrom": 0.119, "dopants": {"B": {"effective_coordination_number": 2.94, "oxygen_bond_angstrom": 1.368, "share_of_its_oxygens_on_Si": 0.24, "share_of_its_oxygens_on_Hf": 0.59}, "Lu": {"effective_coordination_number": 3.93, "oxygen_bond_angstrom": 2.125, "share_of_its_oxygens_on_Si": 0.33, "share_of_its_oxygens_on_Hf": 0.56}}, "Si_O_Si_bridges": 43, "oxygens_on_one_Si": 10, "O_O_bonds": 0}, "structure_from_the_learned_potentials": {"cell_angstrom": [10.5, 10.5, 29.0], "elements": "Si Si O O Si O Si O Si Si O O O O O O Si O O Si O O Si O O O O O Si O O O O Si O O Si Si O O Si O Si Si O O Si Si O O O O O O Si O O O O O O O Si O O Si O Si Si O O Si O O O O O O Hf O Hf O O O Hf O O O O O O O Hf O O Hf O O O Hf O Hf Hf Hf Hf O Hf O Hf Hf O Hf O O O O O Hf O O Hf Hf O O Hf Hf O O O O O O O O O Hf Hf O O O Hf O Hf Hf O B O B O B B O O O O O B O O O Lu Lu O B", "tags": "01010000111000011101111001001111111001100001110001010110001110011110111022211112211121111122122211112122122121122121211221212111121112221121111211111111111111111111", "positions_angstrom": [[4.026, 0.804, 6.142], [8.757, 4.684, 10.328], [7.85, 9.579, 5.296], [7.957, 6.078, 9.992], [6.425, 9.243, 6.053], [7.815, 1.216, 8.509], [9.622, 6.257, 5.971], [5.628, 2.714, 8.789], [4.775, 7.88, 11.076], [2.577, 2.594, 10.615], [1.322, 5.735, 11.81], [0.784, 2.546, 5.451], [5.471, 4.987, 5.502], [0.204, 5.222, 5.27], [9.85, 6.064, 7.589], [5.732, 7.703, 9.703], [7.033, 2.157, 9.565], [1.694, 10.061, 9.64], [6.724, 6.075, 7.563], [6.519, 6.352, 9.192], [10.108, 4.409, 9.49], [3.569, 3.807, 10.242], [0.509, 4.374, 12.159], [9.876, 7.841, 5.624], [8.093, 5.905, 5.461], [4.489, 9.479, 11.496], [2.8, 4.302, 5.39], [1.184, 4.244, 7.463], [7.814, 9.282, 14.17], [7.316, 1.254, 10.946], [1.471, 6.275, 9.227], [2.129, 2.037, 9.172], [9.412, 4.508, 11.802], [4.686, 4.015, 9.093], [5.554, 5.185, 9.724], [3.598, 0.368, 7.675], [8.024, 10.09, 8.419], [1.732, 6.861, 10.72], [6.635, 8.174, 14.472], [4.524, 2.376, 5.985], [1.084, 0.961, 5.754], [5.212, 10.276, 5.669], [9.383, 9.387, 5.865], [8.29, 10.447, 11.249], [5.525, 7.03, 12.186], [3.417, 1.411, 11.335], [1.238, 4.073, 5.851], [2.177, 0.593, 8.464], [4.113, 4.438, 7.642], [5.911, 1.601, 14.067], [6.049, 7.687, 5.655], [3.262, 7.321, 10.776], [2.629, 0.649, 5.273], [8.109, 9.504, 9.923], [6.882, 2.887, 14.333], [6.734, 9.429, 7.655], [9.28, 9.691, 7.47], [1.032, 0.646, 7.341], [7.758, 3.522, 9.924], [1.313, 3.127, 11.469], [0.695, 8.103, 11.018], [10.432, 10.447, 5.172], [4.257, 4.004, 6.085], [7.734, 9.88, 12.659], [3.823, 0.612, 13.725], [0.883, 9.715, 11.024], [9.968, 0.015, 11.299], [0.467, 5.274, 8.483], [3.492, 0.049, 12.228], [6.447, 3.493, 15.874], [10.421, 3.856, 15.965], [6.55, 6.152, 5.968], [5.482, 9.812, 23.016], [7.947, 8.393, 21.673], [2.932, 9.936, 23.129], [2.814, 4.638, 17.184], [1.556, 1.902, 16.956], [10.492, 0.648, 20.986], [9.083, 1.373, 19.66], [10.455, 9.964, 23.172], [9.783, 1.39, 22.819], [8.812, 6.525, 13.49], [0.046, 5.22, 20.925], [5.827, 8.501, 17.207], [9.55, 4.727, 22.686], [5.062, 5.778, 17.914], [0.214, 6.988, 14.985], [7.774, 6.36, 19.703], [2.166, 3.366, 19.425], [9.822, 2.883, 20.903], [3.043, 6.594, 23.057], [7.971, 4.541, 21.502], [6.067, 1.823, 19.006], [0.547, 3.052, 22.966], [8.416, 6.419, 23.147], [6.703, 9.998, 21.446], [7.756, 10.266, 15.454], [4.004, 2.668, 15.031], [5.223, 5.08, 20.868], [1.147, 3.639, 17.708], [5.511, 1.337, 21.21], [2.509, 8.184, 18.422], [4.186, 8.276, 22.567], [1.876, 3.048, 21.44], [7.663, 9.965, 17.371], [2.699, 8.303, 21.153], [1.588, 9.999, 21.523], [3.538, 8.328, 13.969], [4.238, 1.09, 22.82], [6.979, 6.329, 17.895], [7.504, 4.367, 18.218], [9.608, 8.068, 22.724], [0.356, 6.479, 23.028], [5.506, 8.307, 20.962], [2.777, 4.841, 21.212], [1.425, 10.446, 15.663], [5.764, 1.78, 23.828], [3.789, 4.817, 19.247], [7.725, 1.633, 17.662], [8.634, 2.999, 23.528], [6.912, 6.368, 21.629], [8.98, 4.442, 19.683], [8.022, 0.909, 22.098], [2.492, 6.43, 19.32], [4.306, 4.977, 22.721], [4.557, 4.161, 16.255], [2.996, 7.957, 16.487], [5.633, 0.233, 17.671], [1.363, 9.76, 19.208], [3.463, 3.054, 22.89], [0.275, 8.192, 21.173], [4.087, 9.3, 18.725], [10.321, 5.381, 18.179], [5.535, 6.806, 23.004], [2.716, 1.185, 21.298], [1.67, 6.503, 21.459], [8.437, 3.4, 16.637], [8.202, 5.678, 16.293], [5.995, 4.332, 23.508], [7.488, 2.638, 20.104], [4.732, 7.774, 15.323], [1.915, 9.981, 12.304], [9.843, 6.738, 16.829], [6.824, 2.846, 22.588], [9.376, 8.706, 14.263], [5.1, 9.49, 17.897], [4.801, 3.18, 18.301], [1.288, 1.267, 15.775], [0.487, 8.331, 17.655], [0.404, 3.315, 14.761], [4.555, 1.652, 14.275], [9.669, 10.292, 18.267], [0.539, 4.185, 13.746], [8.4, 2.573, 14.778], [9.752, 2.892, 18.387], [7.376, 0.006, 19.548], [0.277, 9.511, 18.396], [6.656, 3.998, 13.236], [0.846, 2.033, 14.692], [8.339, 7.974, 17.438], [6.772, 6.043, 13.452], [1.671, 8.703, 14.727], [5.04, 5.833, 15.124], [9.596, 7.328, 14.145]]}, "structure_after_r2SCAN": {"cell_angstrom": [10.5, 10.5, 29.0], "elements": "Si Si O O Si O Si O Si Si O O O O O O Si O O Si O O Si O O O O O Si O O O O Si O O Si Si O O Si O Si Si O O Si Si O O O O O O Si O O O O O O O Si O O Si O Si Si O O Si O O O O O O Hf O Hf O O O Hf O O O O O O O Hf O O Hf O O O Hf O Hf Hf Hf Hf O Hf O Hf Hf O Hf O O O O O Hf O O Hf Hf O O Hf Hf O O O O O O O O O Hf Hf O O O Hf O Hf Hf O B O B O B B O O O O O B O O O Lu Lu O B", "tags": "01010000111000011101111001001111111001100001110001010110001110011110111022211112211121111122122211112122122121122121211221212111121112221121111211111111111111111111", "positions_angstrom": [[4.026, 0.804, 6.142], [8.759, 4.684, 10.323], [7.85, 9.579, 5.296], [7.955, 6.084, 10.012], [6.425, 9.243, 6.053], [7.815, 1.216, 8.509], [9.622, 6.257, 5.971], [5.628, 2.714, 8.789], [4.799, 7.907, 11.032], [2.58, 2.602, 10.582], [1.324, 5.732, 11.726], [0.784, 2.546, 5.451], [5.471, 4.987, 5.502], [0.204, 5.222, 5.27], [9.85, 6.064, 7.589], [5.734, 7.708, 9.658], [7.042, 2.17, 9.55], [1.739, 10.058, 9.643], [6.724, 6.075, 7.563], [6.525, 6.35, 9.183], [10.137, 4.434, 9.521], [3.565, 3.822, 10.228], [0.519, 4.376, 12.088], [9.876, 7.841, 5.624], [8.093, 5.905, 5.461], [4.517, 9.512, 11.404], [2.8, 4.302, 5.39], [1.184, 4.244, 7.463], [7.948, 9.329, 14.119], [7.37, 1.297, 10.941], [1.484, 6.308, 9.177], [2.122, 2.046, 9.146], [9.405, 4.454, 11.793], [4.692, 4.019, 9.088], [5.562, 5.186, 9.724], [3.598, 0.368, 7.675], [8.024, 10.09, 8.419], [1.755, 6.876, 10.672], [6.802, 8.196, 14.436], [4.524, 2.376, 5.985], [1.084, 0.961, 5.754], [5.212, 10.276, 5.669], [9.383, 9.387, 5.865], [8.345, 10.488, 11.22], [5.584, 7.104, 12.154], [3.426, 1.423, 11.29], [1.238, 4.073, 5.851], [2.177, 0.593, 8.464], [4.113, 4.438, 7.642], [6.026, 1.654, 13.95], [6.049, 7.687, 5.655], [3.288, 7.319, 10.771], [2.629, 0.649, 5.273], [8.129, 9.519, 9.923], [6.992, 2.947, 14.196], [6.734, 9.429, 7.655], [9.28, 9.691, 7.47], [1.032, 0.646, 7.341], [7.784, 3.539, 9.835], [1.306, 3.112, 11.424], [0.732, 8.119, 11.012], [10.432, 10.447, 5.172], [4.257, 4.004, 6.085], [7.804, 9.907, 12.619], [3.934, 0.652, 13.65], [0.925, 9.727, 11.02], [10.022, 0.043, 11.267], [0.467, 5.274, 8.483], [3.546, 0.068, 12.18], [6.569, 3.563, 15.738], [10.544, 3.859, 15.869], [6.55, 6.152, 5.968], [5.629, 9.906, 22.872], [8.095, 8.487, 21.529], [3.079, 10.03, 22.985], [2.941, 4.727, 17.047], [1.763, 1.985, 16.809], [10.65, 0.75, 20.849], [9.228, 1.467, 19.534], [10.602, 10.058, 23.028], [9.931, 1.483, 22.675], [8.971, 6.614, 13.288], [0.195, 5.304, 20.782], [5.948, 8.61, 17.075], [9.698, 4.821, 22.542], [5.202, 5.881, 17.776], [0.346, 7.01, 14.843], [7.909, 6.443, 19.557], [2.317, 3.447, 19.288], [9.963, 2.977, 20.775], [3.19, 6.688, 22.913], [8.119, 4.635, 21.358], [6.206, 1.931, 18.859], [0.694, 3.146, 22.822], [8.564, 6.513, 23.003], [6.85, 10.092, 21.302], [7.904, 10.346, 15.368], [4.121, 2.743, 14.886], [5.374, 5.164, 20.726], [1.296, 3.698, 17.578], [5.658, 1.431, 21.066], [2.641, 8.281, 18.297], [4.334, 8.37, 22.423], [2.024, 3.142, 21.296], [7.798, 10.031, 17.279], [2.846, 8.397, 21.009], [1.735, 10.093, 21.379], [3.692, 8.425, 13.876], [4.386, 1.183, 22.676], [7.125, 6.402, 17.745], [7.651, 4.455, 18.063], [9.756, 8.162, 22.58], [0.503, 6.573, 22.884], [5.638, 8.409, 20.816], [2.924, 4.935, 21.068], [1.52, 10.496, 15.575], [5.911, 1.874, 23.684], [3.933, 4.918, 19.098], [7.86, 1.72, 17.53], [8.781, 3.093, 23.384], [7.06, 6.462, 21.485], [9.128, 4.536, 19.54], [8.169, 1.003, 21.954], [2.636, 6.527, 19.18], [4.453, 5.07, 22.577], [4.668, 4.222, 16.099], [3.134, 8.019, 16.381], [5.763, 0.335, 17.554], [1.492, 9.854, 19.064], [3.61, 3.147, 22.746], [0.412, 8.275, 21.025], [4.214, 9.396, 18.598], [10.462, 5.473, 18.027], [5.682, 6.899, 22.859], [2.864, 1.279, 21.154], [1.817, 6.597, 21.314], [8.557, 3.451, 16.497], [8.343, 5.777, 16.131], [6.142, 4.426, 23.364], [7.638, 2.734, 19.957], [4.865, 7.83, 15.222], [1.969, 9.986, 12.3], [9.978, 6.833, 16.694], [6.971, 2.94, 22.444], [9.506, 8.749, 14.2], [5.222, 9.595, 17.769], [4.945, 3.286, 18.147], [1.434, 1.325, 15.656], [0.622, 8.439, 17.486], [0.515, 3.34, 14.657], [4.671, 1.71, 14.156], [9.809, 10.394, 18.123], [0.626, 4.24, 13.674], [8.518, 2.646, 14.633], [9.895, 2.979, 18.27], [7.514, 0.099, 19.41], [0.42, 9.615, 18.234], [6.748, 4.061, 13.104], [0.973, 2.067, 14.568], [8.469, 8.051, 17.333], [6.911, 6.112, 13.345], [1.801, 8.758, 14.631], [5.162, 5.892, 14.993], [9.737, 7.379, 14.01]]}, "run_times": ["melt and quench of 2 cells with the learned potential PET-MAD, 64 runs (164 atoms): 1,990 to 3,538 s each on 4 vCPUs (AMD EPYC, Intel Xeon).", "r²SCAN relaxation, 128 runs (164 atoms): 103 to 1,039 s each on 16 vCPUs (AMD EPYC, Intel Xeon).", "HSE06 single point, 4 runs (164 atoms): 439 to 869 s each on 16 vCPUs (AMD EPYC, Intel Xeon)."]}